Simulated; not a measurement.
{"material": "amorphous Si₃₅Ge₂₉Se₃₆", "family": "infrared chalcogenide glasses", "design": {"base": "Ge", "second": "Se", "second_percent": 36, "third": "Si", "third_percent": 35, "fourth": null, "fourth_percent": 0}, "nominal_atomic_percent": {"Ge": 29.0, "Se": 36.0, "Si": 35.0}, "method": "One cell of this glass, which learned potentials quenched from the melt and DFT then relaxed. One cell's values scatter about the glass's. The melts were cooled under a load, which was chosen to bring six trial glasses near their measured densities. So fast a quench leaves more disorder than a real glass has, and the composition may really crystallise or unmix. VASP then calculated the cells in r²SCAN+rVV10 at one k-point, without spin. A cell counts as relaxed if no force is over 0.15 eV/Å. A learned potential proposes how the ions follow a strain or a field, and directions in which it slides are pinned. That can leave one cell's modulus a fifth too high. The moduli are Voigt's averages, an upper bound. Neighbours are counted within 0.4 Å of the sum of their covalent radii but not across four-membered rings, and their means are over the atoms. The mean bond length averages each kind of bond's median. The formation energy is from the elements' crystals and molecules, whose runs had their own cutoff and k-meshes, with no correction. The electrons' responses are plain r²SCAN's. The spectrum is of independent electrons on a finer mesh, with the empty bands raised by HSE06's shift. Tauc's line is fitted where α is 100,000 to 400,000 per cm. The index is at 1550 nm, from that spectrum alone. The index leaves out the defects' absorption, below the Tauc gap or under 0.25 eV in r²SCAN. A nearly gapless cell's index can be a fifth from the others'.", "check_against_measurements": {"summary": "Against measurements on chalcogenide films and glasses, this method's mean error, and its root-mean-square error in a change, were: density 3% low and 4% (32 cases, and 1 with no value); Young's modulus 14% low and 20% (32 cases); index 7% high and 11% (18 cases); dielectric constant κ 4% high and 24% (8 cases, and 2 with no value); Tauc gap 22% low and 29% (27 cases). Over amorphous materials of all sorts, they were 1% high and 2% for 50 bond lengths, and 1% high and 13% for 53 coordination numbers. Between like materials the Tauc gap did no better than predicting no change. There were too few cases to judge dielectric constant κ. No formation energy or thermal conductivity was compared.", "properties": {"density": {"bar": "met", "least_change_taken_as_resolved": "10%"}, "Young's modulus": {"bar": "missed, with an error in a change of 20%, against a bar of 13% and 44% for predicting no change", "least_change_taken_as_resolved": "22%"}, "refractive index": {"bar": "missed, with an error in a change of 11%, against a bar of 3.5% and 22% for predicting no change", "least_change_taken_as_resolved": "13%"}, "mean bond length": {"bar": "missed, with an error in a change of 2.7% among films, against a bar of 2% and 22% for predicting no change", "least_change_taken_as_resolved": "4%"}, "mean coordination number": {"bar": "missed, with an error in a change of 13% (15% among films), against a bar of 10% and 69% for predicting no change", "least_change_taken_as_resolved": "17%"}}, "failed": {"Tauc gap, between like materials": "an error in a change of 29%, against a bar of 9% and 24% for predicting no change"}}, "atoms_in_the_cell": {"Ge": 29, "Se": 36, "Si": 35}, "density_g_per_cm3": 3.97, "youngs_modulus_gpa": 54.088, "mean_coordination": 3.28, "mean_bond_length_angstrom": 2.393, "formation_energy_ev_per_atom": -0.085, "bulk_modulus_gpa": 34.826, "shear_modulus_gpa": 21.789, "failures": [], "structure_from_the_learned_potential": {"cubic_cell_side_angstrom": 13.584, "positions_angstrom": {"Ge": [[9.602, 2.596, 8.547], [4.198, 11.159, 7.673], [12.471, 0.746, 9.972], [12.294, 4.82, 10.614], [7.872, 0.919, 11.401], [1.935, 6.527, 3.515], [10.03, 5.556, 3.533], [1.571, 10.547, 4.481], [10.939, 2.403, 6.406], [1.75, 10.821, 11.058], [8.643, 4.063, 13.518], [2.055, 10.36, 8.619], [8.885, 9.431, 0.168], [3.84, 6.647, 5.179], [4.799, 12.733, 11.175], [12.052, 8.635, 10.903], [11.022, 2.705, 10.602], [8.748, 0.387, 9.224], [0.346, 13.043, 11.571], [11.874, 12.264, 12.801], [5.187, 8.436, 11.591], [10.776, 9.629, 1.843], [10.781, 10.862, 11.086], [0.686, 8.948, 0.796], [6.381, 2.626, 10.532], [6.913, 12.581, 12.517], [2.337, 6.845, 7.236], [8.392, 10.738, 11.686], [10.172, 0.216, 0.33]], "Se": [[11.367, 12.386, 5.601], [10.52, 8.912, 7.583], [6.995, 9.534, 9.995], [1.982, 2.891, 10.868], [10.629, 4.6, 1.341], [4.126, 9.312, 2.439], [8.195, 6.134, 9.908], [1.136, 4.884, 7.836], [8.357, 11.243, 4.502], [10.803, 12.627, 9.279], [13.408, 3.538, 3.807], [1.739, 0.672, 3.592], [7.854, 7.258, 13.543], [5.116, 12.316, 3.238], [3.891, 10.608, 12.198], [3.452, 6.653, 13.427], [3.499, 13.277, 6.741], [3.118, 0.568, 0.141], [3.464, 3.165, 5.926], [8.715, 7.482, 4.105], [13.233, 2.349, 0.221], [0.019, 11.633, 8.38], [7.512, 12.448, 7.882], [11.229, 4.972, 6.678], [0.83, 11.126, 1.962], [6.887, 9.785, 1.411], [8.53, 3.774, 3.936], [5.303, 3.766, 12.362], [6.871, 1.371, 5.613], [5.227, 9.826, 6.025], [3.561, 7.322, 9.829], [5.391, 5.044, 2.548], [11.422, 0.007, 2.395], [13.084, 1.519, 7.63], [6.478, 4.697, 7.285], [4.859, 1.709, 8.918]], "Si": [[1.352, 1.454, 12.555], [5.471, 2.68, 6.912], [3.626, 3.526, 2.183], [4.603, 2.286, 0.449], [2.042, 6.946, 11.546], [7.722, 4.032, 9.098], [12.424, 7.904, 1.872], [13.47, 9.195, 5.437], [12.139, 6.093, 0.407], [12.425, 8.058, 8.589], [9.808, 9.543, 3.996], [13.328, 7.347, 3.999], [7.26, 3.772, 1.986], [0.636, 8.87, 11.957], [7.221, 11.691, 2.565], [1.464, 4.55, 2.348], [6.515, 1.586, 1.696], [8.985, 5.976, 12.067], [1.73, 12.811, 5.37], [11.343, 10.039, 5.742], [13.338, 12.993, 6.604], [0.93, 4.819, 11.594], [3.598, 1.999, 3.963], [5.964, 11.573, 9.327], [12.12, 11.605, 1.499], [12.667, 5.7, 8.435], [0.823, 8.648, 7.524], [9.638, 2.101, 12.509], [5.621, 0.896, 3.75], [11.236, 6.556, 11.883], [3.523, 9.021, 4.681], [2.609, 7.842, 1.646], [7.856, 13.324, 1.004], [0.365, 4.572, 0.269], [12.223, 5.365, 4.564]]}}, "structure_relaxed_by_dft": {"cubic_cell_side_angstrom": 13.538, "positions_angstrom": {"Ge": [[9.469, 2.557, 8.499], [4.226, 10.872, 7.675], [12.355, 0.788, 9.975], [12.1, 4.882, 10.563], [7.776, 0.94, 11.397], [1.919, 6.54, 3.545], [9.973, 5.656, 3.498], [1.805, 10.414, 4.275], [10.859, 2.287, 6.391], [2.064, 10.821, 11.228], [8.515, 4.169, 13.48], [2.137, 10.128, 8.763], [8.937, 9.502, 0.172], [3.756, 6.521, 5.302], [4.704, 12.282, 11.352], [12.057, 8.675, 10.831], [10.888, 2.74, 10.547], [8.652, 0.345, 9.223], [0.278, 12.942, 11.483], [11.63, 12.496, 12.629], [5.593, 8.05, 11.423], [10.872, 9.714, 1.77], [10.785, 10.912, 10.998], [0.795, 9.014, 0.717], [6.282, 2.648, 10.54], [6.872, 12.53, 12.535], [2.265, 6.685, 7.38], [8.461, 10.785, 11.656], [10.011, 0.372, 0.377]], "Se": [[11.473, 12.364, 5.572], [10.465, 8.97, 7.483], [7.214, 9.473, 9.96], [1.862, 2.926, 10.748], [10.562, 4.656, 1.329], [4.504, 8.828, 2.671], [8.28, 6.086, 9.758], [0.899, 4.748, 7.673], [8.449, 11.278, 4.546], [10.74, 12.585, 9.15], [13.293, 3.56, 3.766], [1.765, 0.509, 3.6], [7.634, 7.448, 13.338], [5.122, 12.241, 3.345], [4.324, 9.99, 12.329], [3.364, 6.558, 13.371], [3.653, 13.045, 6.753], [3.04, 0.641, 0.016], [3.267, 2.988, 6.01], [8.677, 7.615, 3.942], [13.083, 2.444, 0.17], [0.144, 11.563, 8.465], [7.285, 12.474, 7.897], [11.029, 4.951, 6.598], [0.88, 11.371, 1.201], [6.942, 9.931, 1.399], [8.465, 3.861, 3.917], [5.245, 3.865, 12.357], [6.803, 1.46, 5.609], [5.474, 9.559, 6.164], [3.514, 6.942, 9.608], [5.298, 5.034, 2.656], [11.405, 0.084, 2.33], [13.008, 1.48, 7.621], [6.241, 4.704, 7.315], [4.783, 1.643, 8.972]], "Si": [[1.201, 1.484, 12.424], [5.317, 2.633, 6.951], [3.53, 3.532, 2.229], [4.487, 2.349, 0.445], [2.026, 6.894, 11.41], [7.589, 4.011, 9.032], [12.493, 7.975, 1.88], [0.091, 9.229, 5.467], [12.082, 6.176, 0.418], [12.323, 8.064, 8.521], [9.908, 9.606, 3.938], [13.297, 7.399, 4.043], [7.157, 3.798, 2.008], [0.723, 8.849, 11.842], [7.258, 11.757, 2.664], [1.395, 4.59, 2.336], [6.389, 1.621, 1.698], [8.865, 6.056, 11.996], [1.874, 12.544, 5.398], [11.477, 10.036, 5.687], [13.46, 12.852, 6.636], [0.824, 4.836, 11.49], [3.469, 1.955, 3.978], [5.9, 11.39, 9.383], [12.132, 11.709, 1.244], [12.482, 5.704, 8.337], [0.828, 8.547, 7.56], [9.51, 2.207, 12.47], [5.532, 0.911, 3.78], [11.122, 6.66, 11.874], [3.634, 8.918, 4.89], [2.687, 7.879, 1.687], [7.777, 13.373, 1.061], [0.333, 4.626, 0.233], [12.157, 5.415, 4.56]]}}, "run_times": ["melt and quench on a learned NEP in LAMMPS, and an anneal on PET-MAD-S 1.6, 6 runs (100 atoms): 1,094 to 1,544 s each on 4 vCPUs (AMD EPYC, Intel Xeon).", "r²SCAN+rVV10 relaxation in VASP, 6 runs (100 atoms): 377 to 606 s each on 16 vCPUs (AMD EPYC, Intel Xeon).", "r²SCAN response to a field in VASP, 4 runs (100 atoms): 836 to 1,603 s each on 16 vCPUs (AMD EPYC, Intel Xeon).", "r²SCAN+rVV10 force constants in VASP, 4 runs (100 atoms): 348 to 495 s each on 16 vCPUs (AMD EPYC).", "r²SCAN+rVV10 elastic constants in VASP, 6 runs (100 atoms): 544 to 857 s each on 16 vCPUs (AMD EPYC, Intel Xeon).", "HSE06 levels in VASP, 4 runs (100 atoms): 97 to 169 s each on 16 vCPUs (AMD EPYC, Intel Xeon).", "r²SCAN optical spectrum in VASP, 4 runs (100 atoms): 295 to 584 s each on 16 vCPUs (AMD EPYC, Intel Xeon)."]}